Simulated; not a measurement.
{"formula": "Bi3MoO7", "space_group": "C2", "property": "dielectric response", "method": {"name": "r²SCAN+U (U = 2.7 eV on Mo) finite displacements for the vibrations and the Born charges, by forces and Berry phases, and HSE06 perturbation theory for the electronic permittivity, at 0 K, in its magnetic order", "program": "dft", "known_error": "In our tests of this method on magnetic insulators in which HSE06 gave a value, most of them with a U, the electronic permittivity was typically 5% from the measured one (12 crystals, whose mean errors reached 10%), and the static one typically 7% (15, many measured at room temperature, whose mean errors reached 21%), but no tested crystal had a moment on a 4d or 5d metal."}, "notes": ["Perturbation theory here doesn't take r²SCAN with spin, so the electronic permittivity is HSE06's, on the same structure.", "r²SCAN can greatly overstate the polar distortion of a salt of Pb or Bi, and the frequencies and the static permittivity may then be well off.", "The indices and the reflectance, at normal incidence, hold well below the gap and above the vibrations, and the polarisability is by Clausius and Mossotti's relation. A single permittivity is a mean over directions, and the single index and the reflectance follow from the mean electronic permittivity. The principal indices are listed lowest first, and the birefringence is their spread.", "Tensors have x along a and y in the plane of a and b, and a Born tensor is that of the atom at its site's listed position, with a row for each direction of the field. An element's sites are numbered in the structure's order.", "The listed frequencies are harmonic, at Γ and transverse, with each degenerate set given once, and a negative one is imaginary. Stability away from Γ wasn't calculated.", "The values leave out spin–orbit coupling.", "The remaining notes are on the crystal's structure and ground state.", "The gap in r²SCAN+U may be too narrow, but a U on Mo or W can also open a gap in a crystal that is really a metal.", "r²SCAN+U can choose the wrong magnetic order, or give one to a crystal that really has none.", "A U can give moments to a compound with one d electron that really has none, as it does the metal SrVO₃, and VO₂, whose ions really pair.", "With a U, an order of the d orbitals can distort a crystal far more than it really does."], "caution": "Some of these results are doubtful; see the notes after them.", "structure": {"cell": {"a": 7.772, "b": 11.032, "c": 7.622, "beta": 90.99}, "sites": [["Bi", "4c", 0.0493, 0, 0.2486], ["Bi", "4c", 0.2315, 0.2634, 0.0232], ["Bi", "4c", 0.2387, 0.7425, 0.4916], ["Mo", "4c", 0.0058, 0.492, 0.2511], ["O", "2a", 0, 0.1528, 0], ["O", "2a", 0, 0.4195, 0], ["O", "2a", 0, 0.8916, 0], ["O", "2b", 0, 0.1604, 0.5], ["O", "2b", 0, 0.5274, 0.5], ["O", "2b", 0, 0.8765, 0.5], ["O", "4c", 0.1532, 0.6078, 0.1944], ["O", "4c", 0.1654, 0.354, 0.2905], ["O", "4c", 0.2035, 0.6088, 0.7796], ["O", "4c", 0.2082, 0.377, 0.7212]], "relaxed_in": "r²SCAN+U (U = 2.7 eV on Mo)", "starting_structure": "a calculated one from the Alexandria database"}, "values": {"static_permittivity": null, "electronic_permittivity": 6.3, "ionic_permittivity": null, "refractive_index": 2.51, "principal_refractive_indices": [2.44, 2.493, 2.595], "birefringence": 0.155, "reflectance_below_the_gap": 0.185, "electronic_polarisability_Å3_per_formula_unit": 24.9, "static_permittivity_tensor": null, "electronic_permittivity_tensor": [[5.96, 0, -0.09], [0, 6.22, 0], [-0.09, 0, 6.72]], "born_charges_e": [{"site": "Bi1", "mean": 4.36, "tensor": [[3.41, 0.04, 0.02], [0.2, 4.43, -0.12], [0.09, 0.06, 5.25]]}, {"site": "Bi2", "mean": 5.04, "tensor": [[4.73, 0.23, -0.66], [0.26, 5.34, -0.18], [-0.16, -0.19, 5.04]]}, {"site": "Bi3", "mean": 4.51, "tensor": [[4.85, -0.92, 0.62], [-0.85, 4.76, -0.44], [0.11, -0.43, 3.9]]}, {"site": "Mo", "mean": 6.68, "tensor": [[7.05, 0.27, -0.49], [0.14, 6.81, 0.47], [-0.31, 0.05, 6.19]]}, {"site": "O1", "mean": -2.99, "tensor": [[-3.61, 0, -0.57], [0, -3.21, 0], [-0.69, 0, -2.16]]}, {"site": "O2", "mean": -3.45, "tensor": [[-2.08, 0, -0.14], [0, -2.61, 0], [-0.24, 0, -5.66]]}, {"site": "O3", "mean": -3.07, "tensor": [[-2.79, 0, -0.53], [0, -2.59, 0], [-0.5, 0, -3.83]]}, {"site": "O4", "mean": -2.96, "tensor": [[-4.13, 0, 0.05], [0, -2.62, 0], [0.44, 0, -2.14]]}, {"site": "O5", "mean": -2.26, "tensor": [[-1.22, 0, -0.1], [0, -1.46, 0], [-0.06, 0, -4.09]]}, {"site": "O6", "mean": -3.11, "tensor": [[-3.35, 0, 0.86], [0, -3.09, 0], [0.63, 0, -2.88]]}, {"site": "O7", "mean": -2.87, "tensor": [[-2.88, -2.11, 0.89], [-1.75, -3.45, 0.85], [1.16, 1.48, -2.29]]}, {"site": "O8", "mean": -2.78, "tensor": [[-2.33, 1.54, -0.28], [1.5, -3.13, 0.29], [-0.02, 0.13, -2.87]]}, {"site": "O9", "mean": -2.91, "tensor": [[-3.11, -0.93, -0.21], [-0.47, -3.57, -0.4], [-0.68, -0.99, -2.05]]}, {"site": "O10", "mean": -3.11, "tensor": [[-3.13, 0.52, 0.33], [0.6, -3.4, -0.6], [0.01, -0.42, -2.79]]}], "infrared_active_frequencies_cm-1": [-67, -27, 53, 62, 62, 68, 72, 78, 81, 84, 84, 99, 112, 116, 123, 130, 142, 143, 147, 154, 159, 166, 181, 182, 187, 189, 199, 216, 216, 222, 242, 254, 261, 266, 268, 272, 291, 294, 325, 329, 334, 346, 352, 356, 362, 378, 399, 402, 404, 413, 447, 475, 481, 483, 490, 511, 521, 541, 604, 604, 703, 769, 774], "permittivity_that_each_adds": null, "other_optical_frequencies_cm-1": [], "highest_polar_longitudinal_frequency_cm-1": 802}, "ground_state": {"method": "r²SCAN+U", "program": "dft", "energy_above_hull_meV_per_atom": 31, "magnetic_order": "antiferromagnetic"}, "notes_on_the_results": {"notes": ["The static permittivity is too unsure to count as a result. A vibration at Γ is imaginary, at 67i cm⁻¹, so in r²SCAN+U the crystal would distort, unless zero-point motion or heat holds it. The ions' response holds only at a minimum. Moving the atoms along the vibration at 67i cm⁻¹ would lower the space group to P1. From the electrons and the real vibrations alone, the static permittivity would be 43.6 along b, and from 33.2 to 37.9 in the plane of a and c, with a mean of 38.2. That leaves out a polar vibration that came out imaginary or at zero, so a real crystal's value may be far higher for a field along that vibration's dipole.", "The lowest optical vibration's kinetic energy is 76% O and 23% Bi, and the highest one's 92% O.", "By site, the lowest vibration's kinetic energy is 20% Bi1, 19% O4, 15% O1, 13% O8, 11% O7 and 10% O6.", "For comparison, the crystal was relaxed again and calculated wholly in PBEsol, with a U of 4.38 eV on Mo. Its volume there is 1.6% smaller. Its gap on the k-mesh is then 1.42 eV. That gives a mean electronic permittivity of 7.69 and no firm static one, with the lowest vibration at 70i cm⁻¹. That relaxation, and any run in PBEsol with phonons or Berry phases, count in this record's times, but not in its values.", "The remaining notes are on the crystal's structure and ground state.", "The crystal's relaxation began in space group C222_1 with 22 atoms in the primitive cell, and didn't keep that symmetry.", "Started from a learned potential's guess instead, DFT relaxes the crystal into another form, with space group P1 and 14.87 Å³ per atom, which is 3 meV per atom lower."]}, "run_times": {"this_property": ["r²SCAN+U finite-difference Γ-point phonons with their ground state (44 atoms, 24 k-points, spin-polarised): 86 min on 16 vCPUs (Intel Xeon).", "r²SCAN+U single point with Berry-phase polarisation, 73 runs (44 atoms, 50 k-points, spin-polarised): 63 s to 4.5 min each on 16 vCPUs, summing to 3.2 h.", "HSE06 single point (44 atoms, 9 k-points, spin-polarised): 17 min on 16 vCPUs (Intel Xeon).", "HSE06 DFPT permittivity and Born charges with their ground state (44 atoms, 9 k-points, further k-points of its own for the field's response, spin-polarised): 38 min on 32 vCPUs (Intel Xeon).", "PBEsol+U single point, 3 runs (44 atoms, spin-polarised): from 9 s (18 k-points) to 82 s (75 k-points) on 16 vCPUs, summing to 2.1 min.", "PBEsol+U search for the lowest filling of the orbitals (44 atoms, 9 k-points, spin-polarised, light settings): 1.9 min on 16 vCPUs (Intel Xeon).", "PBEsol+U relaxation (44 atoms, 18 k-points, spin-polarised, 9 steps): 58 s on 16 vCPUs (Intel Xeon).", "PBEsol+U single point with band energies, 2 runs (44 atoms, 75 k-points, spin-polarised): 1.7 min (bands at 44 k-points) and 3.2 min (bands at 55 k-points) on 16 vCPUs (Intel Xeon).", "PBEsol+U DFPT Γ-point phonons, permittivity and Born charges with their ground state (44 atoms, 32 k-points, further k-points of its own for the field's response, spin-polarised): 9.8 min on 16 vCPUs (AMD EPYC).", "Together these used 104 vCPU-hours."]}}